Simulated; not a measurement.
{"formula": "ZnAlAsSe", "space_group": "R3m", "property": "dielectric response", "method": {"name": "r²SCAN perturbation theory, at 0 K", "program": "dft", "known_error": "In our tests against measurements, in r²SCAN, electronic permittivities of main-group and closed-shell compounds were typically 4% too high (65 crystals), and static ones under 20 were 4% off (85, mostly measured at room temperature)."}, "notes": ["The indices and the reflectance, at normal incidence, hold well below the gap and above the vibrations, and the polarisability is by Clausius and Mossotti's relation. A single permittivity is a mean over directions, and the single index and the reflectance follow from the mean electronic permittivity. The principal indices are listed lowest first, and the birefringence is their spread.", "Tensors have x along a and y in the plane of a and b, and a Born tensor is that of the atom at its site's listed position, with a row for each direction of the field.", "The listed frequencies are harmonic, at Γ and transverse, with each degenerate set given once. Stability away from Γ wasn't calculated.", "The static permittivity is for a cell that keeps its shape, so it leaves out any part from a piezoelectric strain.", "The remaining notes are on the crystal's structure and ground state.", "The gap in r²SCAN is typically 20 to 30% too narrow, by our tests."], "structure": {"cell": {"a": 4.011, "c": 19.63}, "sites": [["Zn", "3a", 0, 0, 0], ["Al", "3a", 0, 0, 0.496], ["As", "3a", 0, 0, 0.1234], ["Se", "3a", 0, 0, 0.6205]], "relaxed_in": "r²SCAN", "starting_structure": "a calculated one, made by putting other elements into a structure from the Materials Project or the Crystallography Open Database and relaxing it with the learned potential PET-OMat"}, "values": {"static_permittivity": 9.96, "electronic_permittivity": 7.3, "ionic_permittivity": 2.66, "refractive_index": 2.7, "principal_refractive_indices": [2.694, 2.694, 2.718], "birefringence": 0.024, "reflectance_below_the_gap": 0.211, "electronic_polarisability_Å3_per_formula_unit": 14.7, "static_permittivity_tensor": [[9.93, 0, 0], [0, 9.93, 0], [0, 0, 10.0]], "electronic_permittivity_tensor": [[7.26, 0, 0], [0, 7.26, 0], [0, 0, 7.39]], "born_charges_e": [{"site": "Zn", "mean": 1.99, "tensor": [[1.97, 0, 0], [0, 1.97, 0], [0, 0, 2.05]]}, {"site": "Al", "mean": 2.27, "tensor": [[2.25, 0, 0], [0, 2.25, 0], [0, 0, 2.33]]}, {"site": "As", "mean": -2.05, "tensor": [[-2.19, 0, 0], [0, -2.19, 0], [0, 0, -1.78]]}, {"site": "Se", "mean": -2.22, "tensor": [[-2.02, 0, 0], [0, -2.02, 0], [0, 0, -2.6]]}], "infrared_active_frequencies_cm-1": [66, 188, 189, 235, 348, 366], "permittivity_that_each_adds": [0.05, 1.04, 0.27, 0.19, 0.41, 0.7], "other_optical_frequencies_cm-1": [], "highest_polar_longitudinal_frequency_cm-1": 393}, "ground_state": {"method": "r²SCAN", "program": "dft", "energy_above_hull_meV_per_atom": 1, "magnetic_order": "none"}, "notes_on_the_results": {"notes": ["Of the 2.66 that the ions add to the mean permittivity, 1.04 comes from the vibration at 188 cm⁻¹ (kinetic energy 50% Se and 49% Zn), 0.70 from that at 366 cm⁻¹ (74% Al and 26% As) and 0.41 from that at 348 cm⁻¹ (87% Al). The polar vibrations' mean frequency, weighted by what each adds and taken over inverse squares, is 231 cm⁻¹. That leaves out those under 188 cm⁻¹, which together add only 0.05.", "The lowest optical vibration's kinetic energy is 43% As, 24% Zn, 17% Se and 15% Al, and the highest one's 74% Al and 26% As."]}, "run_times": {"this_property": ["r²SCAN DFPT Γ-point phonons, permittivity and Born charges with their ground state (4 atoms, 196 k-points, 256-point k-mesh for the field's response in a reduced basis): 4.5 min on 4 vCPUs (Intel Xeon)."]}}